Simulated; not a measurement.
{"formula": "RbPO3", "space_group": "P2_1/c", "property": "relaxed structure and formation energy", "method": {"name": "r²SCAN", "program": "dft", "known_error": "On oxides and halides in our tests, it missed measured formation enthalpies by 0.07 eV per atom and volumes by 1% on average. Its competing phases and elements may have used any of our builds. Put on one zero, their energies agreed within 0.13 meV per atom in nine of ten, but about one magnetic run in fifty ended in another state."}, "notes": ["A learned potential took the relaxation's first steps, and DFT finished it. No distortion of lower symmetry was looked for, except any that an order of spins or orbitals brings, so the crystal may be unstable against one.", "The hull is built from a list of measured and predicted phases of these elements, in the same method. Most of those were relaxed by a learned potential and then loosely by DFT, which in a few left the potential's cell as it was.", "A label such as O1 counts that element's sites, in the structure's order.", "The formation energy is relative to bcc Rb, black P (measured enthalpies usually start from red P or else from white P, which lies higher) and O₂ molecules.", "The gap in r²SCAN is typically 20 to 30% too narrow, by our tests."], "values": {"formation_energy_eV_per_atom": -2.447, "energy_above_hull_meV_per_atom": 0, "cohesive_energy_eV_per_atom": 4.98, "band_gap_eV": 6.06, "gap_is_direct": true, "least_direct_gap_eV": 6.06, "density_g_per_cm3": 3.29, "volume_Å3_per_atom": 16.59, "magnetic_order": "none", "dimensions_of_bonding": 3, "is_polar": false, "nearest_neighbours_Å": {"P–O": 1.49, "Rb–O": 2.9}, "neighbours": {"Rb": "7 O at 2.90 to 3.21 Å [4 more O at 3.74 to 3.84 Å]", "P": "4 O (2 at 1.49 and 2 at 1.62 Å)", "O1": "1 P at 1.49 Å and 3 Rb (1 at 2.92, 1 at 2.94 and 1 at 2.96 Å)", "O2": "1 P at 1.49 Å and 3 Rb (1 at 2.90, 1 at 2.97 and 1 at 3.02 Å)", "O3": "2 P at 1.62 Å (129° apart) and 1 Rb at 3.21 Å"}, "shortest_distances_of_other_pairs_Å": {"Rb–P": 3.6}, "lowest_mixture_of_other_formulas": [{"formula": "Rb5P3O10", "space_group": "C2/c", "share_of_atoms": 0.6, "formation_energy_eV_per_atom": -2.433, "structure_is_by_analogy": true}, {"formula": "RbP3O8", "space_group": "P-3", "share_of_atoms": 0.4, "formation_energy_eV_per_atom": -2.255, "structure_is_from": "OQMD"}], "energy_above_that_mixture_meV_per_atom": -85}, "measured": ["Measured at an unlisted temperature: a = 6.479 Å, b = 4.228 Å, c = 13.102 Å and β = 113.12° (Cruickshank, Acta Crystallographica 17, 681, 1964; COD 2310557). The relaxed volume is 0.5% larger. In the measured cell, the relaxed fractional coordinates put every atom within 0.03 Å of its measured place.", "Measured: formation enthalpy -1237 kJ/mol (298.15 K, National Bureau of Standards evaluation of decomposition pressures).", "Measured: volume 16.50 Å³/atom (diffraction)."], "structure": {"cell": {"a": 6.49, "b": 4.234, "c": 13.142, "beta": 113.26}, "sites": [["Rb", "4e", 0.186, 0.1393, 0.4084], ["P", "4e", 0.3607, 0.507, 0.679], ["O", "4e", 0.1516, 0.1432, 0.1767], ["O", "4e", 0.3647, 0.6596, 0.5779], ["O", "4e", 0.4349, 0.7447, 0.2811]], "relaxed_in": "r²SCAN", "before_relaxation": {"source": "a measured one from the Crystallography Open Database", "space_group": "P2_1/c", "cell": {"a": 6.479, "b": 4.228, "c": 13.102, "beta": 113.12}, "sites": [["Rb", "4e", 0.1847, 0.1341, 0.4083], ["P", "4e", 0.3615, 0.5066, 0.6793], ["O", "4e", 0.1521, 0.1391, 0.177], ["O", "4e", 0.3655, 0.6599, 0.578], ["O", "4e", 0.4343, 0.7472, 0.2812]]}}, "notes_on_the_results": {"notes": ["Through its 4 O, P shares corners with 2 P (P–O–P 129°). That count leaves out Rb.", "Another structure of this formula, one from the Materials Project in space group P2_1/c too, lies 2 meV per atom above the crystal, which counts as a tie, and its volume is about 8% larger.", "The relaxed crystal is itself among the listed phases, one from the Materials Project, and the Materials Project or the COD lists a sample in its space group.", "No moments survive from a start with parallel spins.", "The band gap is direct, at Γ. The valence bands are as high at a point near k = (0.2, 0, −0.25), to within 0.01 eV. Here k is in the reciprocal axes of the conventional cell."]}, "run_times": {"relaxation_and_ground_state": ["r²SCAN single point (20 atoms, 36 k-points, spin-polarised): 24 s on 4 vCPUs (AMD EPYC).", "r²SCAN single point (20 atoms, 120 k-points): 8 s on 16 vCPUs (AMD EPYC).", "r²SCAN relaxation (20 atoms, 36 k-points, 6 steps): 8 s on 16 vCPUs (AMD EPYC).", "r²SCAN single point with band energies (20 atoms, 36 k-points, bands at 92 k-points): 10 s on 16 vCPUs (AMD EPYC).", "r²SCAN single point with band energies (20 atoms, 36 k-points, bands at 16 k-points): 13 s on 4 vCPUs (AMD EPYC).", "Together these used 9.4 vCPU-minutes."]}}